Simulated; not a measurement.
{"formula": "Ta4W2Al3C3", "space_group": "C2/c", "property": "electric field gradients and quadrupole couplings", "method": {"name": "r²SCAN", "program": "dft", "known_error": "In our tests on 74 crystals, 83 quadrupole couplings of various elements lay typically 10% from the measured ones, and within 25% four times in five, though small ones can be far off."}, "notes": ["The gradients are for atoms at rest. Vzz is the tensor's principal value of largest size. A coupling is the size of eQVzz/h, for the isotope's tabulated quadrupole moment Q (Stone, IAEA, INDC(NDS)-0833, 2021). A site's number counts its element's sites in the structure's order.", "Spin–orbit coupling is left out, which can move the gradients at and beside Ta and W. In our tests it moved some heavy elements' by next to nothing, and Bi's in Bi₂Se₃ by over half.", "We haven't compared a gradient at W with measurement, so the known error doesn't cover it."], "values": {"sites": {"Ta1": {"Vzz_1e21_V_per_m2": 14.0, "asymmetry": 0.07, "isotope": "181Ta", "quadrupole_coupling_size_MHz": 1074, "highest_NQR_line_MHz": 230}, "Ta2": {"Vzz_1e21_V_per_m2": 14.0, "asymmetry": 0.09, "isotope": "181Ta", "quadrupole_coupling_size_MHz": 1074, "highest_NQR_line_MHz": 230}, "W": {"Vzz_1e21_V_per_m2": 1.12, "asymmetry": 0.31}, "Al1": {"Vzz_1e21_V_per_m2": -3.85, "asymmetry": 0.28, "Vzz_axis": "at 36° to its shortest bond (to W)", "isotope": "27Al", "quadrupole_coupling_size_MHz": 13.6, "highest_NQR_line_MHz": 4.03}, "Al2": {"Vzz_1e21_V_per_m2": -3.87, "asymmetry": 0.29, "Vzz_axis": "at 36° to its shortest bond (to W)", "isotope": "27Al", "quadrupole_coupling_size_MHz": 13.7, "highest_NQR_line_MHz": 4.05}, "C1": {"Vzz_1e21_V_per_m2": 0.19, "asymmetry": 0.42}, "C2": {"Vzz_1e21_V_per_m2": 0.2, "asymmetry": 0.6}}}, "structure": {"cell": {"a": 9.165, "b": 5.291, "c": 14.055, "beta": 102.59}, "sites": [["Ta", "8f", 0.114, 0.0838, 0.0921], ["Ta", "8f", 0.2196, 0.0833, 0.4078], ["W", "8f", 0.054, 0.417, 0.9131], ["Al", "4e", 0, 0.892, 0.25], ["Al", "8f", 0.1543, 0.4292, 0.2501], ["C", "4c", 0.25, 0.25, 0], ["C", "8f", 0.0841, 0.2479, 0.5]], "relaxed_in": "r²SCAN", "starting_structure": "a calculated one from the Open Quantum Materials Database"}, "ground_state": {"method": "r²SCAN", "program": "dft", "energy_above_hull_meV_per_atom": 87, "magnetic_order": "none"}, "notes_on_the_results": {"notes": ["By Löwdin's projections, Al1's p orbital along the axis of Vzz holds 0.97 electrons, and the two across it 0.69 each on average; Al2's p orbital along the axis of Vzz holds 0.97 electrons, and the two across it 0.68 each on average. These counts move charge from anions to cations, so they compare only between sites with like neighbours, and to about 0.03 electron. In our tests such counts followed large changes of a gradient, but not always those of about 10%.", "At Ta1, Ta2, W, C1 and C2, a coarser mesh of k-points may change the gradient by up to a quarter, or by 0.04 × 10²¹ V/m² where it is small."]}, "run_times": {"this_property": ["r²SCAN single point with electric field gradients, 2 runs (24 atoms): 14 s (288 k-points) and 61 s (576 k-points) on 16 vCPUs.", "r²SCAN single point (24 atoms, 288 k-points): 36 s on 16 vCPUs (Intel Xeon).", "Together these used 30 vCPU-minutes."]}}